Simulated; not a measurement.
{"formula": "AgMg2NpO6", "space_group": "R3", "property": "Mössbauer parameters", "of": {"nucleus": "237Np"}, "method": {"name": "r²SCAN", "program": "dft", "known_error": "In our tests its isomer shifts missed 6 measured ones by 6 mm/s on average, of a range of 92."}, "notes": ["The parameters are for atoms at rest. They are calculated with harder PAW data than usual. Velocities are for the γ ray of 59.54 keV. The coupling is eQVzz, for the ground level's tabulated quadrupole moment Q of +3886 mb (Stone, IAEA, INDC(NDS)-0833, 2021).", "The isomer shift is against NpAl₂, from the density at the nucleus by a straight line that is fitted to the measured shifts of 6 sites. So few sites, of which only one is in a metal, make the known error itself unsure. The one of Np(VI) was missed by 16 mm/s when it was left out of the fit. We haven't compared this nucleus's calculated couplings with measured ones.", "Spin–orbit coupling is left out, which can move the gradients at and beside Np. In our tests it moved some heavy elements' by next to nothing, and Bi's in Bi₂Se₃ by over half.", "The remaining notes are on the crystal's structure and ground state.", "Where empty 5f levels set the gap, that in r²SCAN can be far narrower than a hybrid functional's, and we haven't tested it against measurement.", "With spin–orbit coupling a gap in r²SCAN is usually too narrow, so it needn't be nearer the real one than the gap without."], "structure": {"cell": {"a": 5.402, "c": 14.611}, "sites": [["Ag", "3a", 0, 0, 0], ["Mg", "3a", 0, 0, 0.2087], ["Mg", "3a", 0, 0, 0.7267], ["Np", "3a", 0, 0, 0.5223], ["O", "9b", 0.0049, 0.3406, 0.7898], ["O", "9b", 0.0764, 0.7155, 0.2781]], "relaxed_in": "r²SCAN", "starting_structure": "a calculated one from the Alexandria database"}, "values": {"sites": {"Np": {"isomer_shift_mm_per_s": -78, "quadrupole_coupling_mm_per_s": null}}}, "ground_state": {"method": "r²SCAN", "program": "dft", "energy_above_hull_meV_per_atom": 93, "magnetic_order": "none"}, "notes_on_the_results": {"notes": ["At Np the calculation gives a quadrupole coupling eQVzz of +27.46 mm/s, from Vzz = +14.0 along c and η = 0, with Vzz in 10²¹ V/m².", "No quadrupole coupling is given as a value, since the f shell may be partly filled, and this calculation can't be relied on for which of its orbitals are filled."]}, "run_times": {"this_property": ["r²SCAN single point with electric field gradients (10 atoms, 7×7×7 k-mesh, 800 eV cutoff): 65 s on 4 vCPUs (Intel Xeon)."]}}